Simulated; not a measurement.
{"formula": "NbW2Mo8", "space_group": "C2/m", "property": "relaxed structure and formation energy", "method": {"name": "r²SCAN", "program": "dft", "known_error": "On alloys and other crystals with few anions or none in our tests, it missed measured formation enthalpies by 0.05 eV per atom and volumes by 1.5% on average. Its competing phases and elements may have used any of our builds. Put on one zero, their energies agreed within 0.13 meV per atom in nine of ten, but about one magnetic run in fifty ended in another state."}, "notes": ["A learned potential took the relaxation's first steps, and DFT finished it. No distortion of lower symmetry was looked for, except any that an order of spins or orbitals brings, so the crystal may be unstable against one.", "The values with spin–orbit coupling rest on a further run, with no atom moved. All the others leave it out.", "The hull is built from a list of measured and predicted phases of these elements, in the same method. Most of those were relaxed by a learned potential and then loosely by DFT, which in a few left the potential's cell as it was.", "In our tests the cohesive energies of 22 transition metals missed by 0.4 eV per atom on average, and a compound carries its elements' errors in proportion.", "The states at the Fermi level are averaged over about 0.1 eV.", "A label such as Mo1 counts that element's sites, in the structure's order.", "The formation energy is relative to bcc Nb, bcc W and bcc Mo.", "Our list of phases has no other structure of this formula, so none was compared."], "values": {"formation_energy_eV_per_atom": -0.038, "energy_above_hull_meV_per_atom": 4, "cohesive_energy_eV_per_atom": 6.17, "band_gap_eV": 0.0, "states_at_fermi_level_per_eV_per_atom": 0.46, "unenhanced_sommerfeld_coefficient_mJ_per_K2_per_mol_of_atoms": 1.08, "density_g_per_cm3": 11.68, "volume_Å3_per_atom": 15.87, "magnetic_order": "none", "formation_energy_with_spin_orbit_eV_per_atom": -0.034, "band_gap_with_spin_orbit_eV": 0.0, "states_at_fermi_level_with_spin_orbit_per_eV_per_atom": 0.45, "dimensions_of_bonding": 3, "is_polar": false, "nearest_neighbours_Å": {"Mo–Mo": 2.71, "W–Mo": 2.73, "Nb–Mo": 2.75}, "neighbours": {"Nb": "12 Mo (6 at 2.75, 2 at 2.76 and 4 at 3.17 Å) and 2 W at 3.16 Å", "W": "11 Mo (8 at 2.73 to 2.76 and 3 at 3.16 to 3.17 Å), 2 W at 3.16 Å and 1 Nb at 3.16 Å", "Mo1": "10 Mo (4 at 2.72 to 2.74 and 6 at 3.15 to 3.18 Å), 3 W at 2.74 Å and 1 Nb at 2.75 Å", "Mo2": "10 Mo (6 at 2.71 to 2.75 and 4 at 3.16 to 3.18 Å), 3 W (1 at 2.76 and 2 at 3.16 Å) and 1 Nb at 2.76 Å", "Mo3": "9 Mo (3 at 2.71 to 2.76 and 6 at 3.15 to 3.20 Å), 3 W at 2.73 Å and 2 Nb at 2.75 Å", "Mo4": "10 Mo (7 at 2.72 to 2.76 and 3 at 3.16 Å), 2 W at 2.75 and 3.17 Å and 2 Nb at 3.17 Å"}, "lowest_mixture_of_other_formulas": [{"formula": "NbMo15", "space_group": "Pm-3m", "share_of_atoms": 0.519, "formation_energy_eV_per_atom": -0.026, "structure_is_by_analogy": true}, {"formula": "NbW5Mo6", "space_group": "Immm", "share_of_atoms": 0.37, "formation_energy_eV_per_atom": -0.044, "structure_is_from": "Alexandria"}, {"formula": "NbWMo2", "space_group": "Fm-3m", "share_of_atoms": 0.11, "formation_energy_eV_per_atom": -0.107, "structure_is_from": "OQMD"}], "energy_above_that_mixture_meV_per_atom": 4}, "structure": {"cell": {"a": 13.054, "b": 4.479, "c": 6.897, "beta": 120.03}, "sites": [["Nb", "2a", 0, 0, 0], ["W", "4i", 0.2722, 0, 0.364], ["Mo", "4i", 0.091, 0, 0.4557], ["Mo", "4i", 0.1829, 0, 0.9075], ["Mo", "4i", 0.3621, 0, 0.8171], ["Mo", "4i", 0.4549, 0, 0.2743]], "relaxed_in": "r²SCAN", "before_relaxation": {"source": "a calculated one from the Alexandria database", "space_group": "C2/m", "cell": {"a": 13.103, "b": 4.496, "c": 6.934, "beta": 120.13}, "sites": [["Nb", "2a", 0, 0, 0], ["W", "4i", 0.2723, 0, 0.3639], ["Mo", "4i", 0.0909, 0, 0.4557], ["Mo", "4i", 0.1829, 0, 0.9078], ["Mo", "4i", 0.362, 0, 0.8168], ["Mo", "4i", 0.4548, 0, 0.2744]]}}, "notes_on_the_results": {"notes": ["The relaxed crystal is itself among the listed phases, one from Alexandria.", "No lower state came from starting with parallel spins."]}, "run_times": {"relaxation_and_ground_state": ["The learned potential PET-MAD, first guess at the structure, which DFT may not use (11 atoms): 21 s on 4 vCPUs (Intel Xeon).", "r²SCAN single point, 2 runs (11 atoms): 11 s (200 k-points, light settings) and 14 s (48 k-points, spin-polarised) on 4 vCPUs (AMD EPYC).", "r²SCAN single point, 3 runs (11 atoms): from 10 s (200 k-points, spin-polarised, light settings) to 12 s (560 k-points) on 16 vCPUs (AMD EPYC), summing to 32 s.", "r²SCAN relaxation, 2 runs (11 atoms): 16 s (240 k-points, 5 steps) and 25 s (560 k-points, 4 steps) on 16 vCPUs (AMD EPYC).", "r²SCAN single point with band energies (11 atoms, 270 k-points, bands at 368 k-points): 17 s on 16 vCPUs (AMD EPYC).", "r²SCAN single point with density of states (11 atoms, 135 k-points, 1,080-point k-mesh for the density of states): 13 s on 16 vCPUs (AMD EPYC).", "r²SCAN+SOC single point with density of states (11 atoms, 135 k-points, 1,080-point k-mesh for the density of states): 50 s on 16 vCPUs (AMD EPYC).", "Together these used 44 vCPU-minutes."]}}